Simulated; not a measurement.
{"formula": "KGd(CO3)F2", "space_group": "Fddd", "property": "a calculation that gave no result", "of": {"calculation": "magnetocrystalline anisotropy", "settings": {"functional": "r2SCAN", "self-consistent": true}}, "method": {"name": "magnetocrystalline anisotropy, for the crystal as relaxed in r²SCAN", "program": "dft"}, "notes": ["The remaining notes are on the crystal's structure and ground state.", "The gap in r²SCAN is typically 20 to 30% too narrow, by our tests.", "r²SCAN can choose the wrong magnetic order, or give one to a crystal that really has none."], "caution": "The crystal's structure or ground state is in some doubt; see the notes after the results.", "structure": {"origin_choice": 2, "cell": {"a": 6.992, "b": 11.133, "c": 21.879}, "sites": [["K", "16g", 0.125, 0.125, 0.0428], ["Gd", "16f", 0.125, 0.4423, 0.125], ["C", "16g", 0.125, 0.125, 0.503], ["O", "16g", 0.125, 0.125, 0.5625], ["O", "32h", 0.035, 0.3755, 0.0255], ["F", "32h", 0.0605, 0.0197, 0.8909]], "relaxed_in": "r²SCAN", "starting_structure": "a measured one from the Crystallography Open Database"}, "ground_state": {"method": "r²SCAN", "program": "dft", "energy_above_hull_meV_per_atom": 0, "magnetic_order": "ferromagnetic", "kind_of_order_is_decided_in_this_method": false}, "notes_on_the_results": {"notes": ["The anisotropy is not settled, since the spins' response to spin–orbit coupling comes out unstable. An unstable response may be the method's fault, or the calculated collinear order may be no minimum.", "The remaining notes are on the crystal's structure and ground state.", "The magnetic order is undecided, since the lowest states are too close to rank with confidence.", "The gap depends on the order: in r²SCAN and on the same k-points, another state, with opposed spins and no net moment, has a gap that is 0.11 eV wider."]}, "run_times": {"this_calculation": ["r²SCAN single point with force-theorem magnetic anisotropy, stopped by an error, 3 runs (32 atoms, 24 k-points, spin-polarised): 61 to 98 s each on 16 vCPUs (AMD EPYC), summing to 3.9 min."]}}